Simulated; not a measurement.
{"formula": "BaSn2BrF5", "space_group": "P4/nmm", "property": "Bader charges", "method": {"name": "r²SCAN, with Bader's analysis of the density", "program": "our DFT code", "known_error": "In our tests on over 100 crystals, our DFT code's and VASP's mean charges of an element differed by 0.01 e in the median, and by about 0.3 e at most, in perchlorates, where our DFT code's match a calculation with all the electrons."}, "notes": ["A Bader charge is not an oxidation state: in a salt it's usually smaller, and in an alloy it also counts how the atoms share the space.", "Our own script averages the atoms' charges, and gives any maximum of the density on a bond between two like atoms of a non-metal or metalloid to those atoms.", "The values leave out spin–orbit coupling.", "The remaining notes are on the crystal's structure and ground state.", "The gap of a halide in r²SCAN is typically 25 to 35% too narrow, by our tests."], "values": {"mean_charges_e": {"Ba": 1.74, "Sn": 1.55, "Br": -0.72, "F": -0.82}, "mean_basin_volumes_Å3": {"Ba": 22.3, "Sn": 20.4, "Br": 34.9, "F": 13.3}}, "structure": {"origin_choice": 2, "cell": {"a": 5.865, "c": 9.553}, "sites": [["Ba", "2a", 0.75, 0.25, 0], ["Sn", "2c", 0.25, 0.25, 0.2747], ["Sn", "2c", 0.25, 0.25, 0.6751], ["Br", "2b", 0.75, 0.25, 0.5], ["F", "2c", 0.25, 0.25, 0.0464], ["F", "8j", 0.0169, 0.0169, 0.8098]], "relaxed_in": "r²SCAN", "starting_structure": "a calculated one from the Open Quantum Materials Database"}, "ground_state": {"method": "r²SCAN", "program": "our DFT code", "energy_above_hull_meV_per_atom": 0, "magnetic_order": "none"}, "run_times": {"this_property": ["Our DFT code, r²SCAN single point with Bader charges (18 atoms, 128 k-points): 37 s on 4 vCPUs (Intel Xeon)."]}}